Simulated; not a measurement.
{"formula": "RaTcF6", "space_group": "R-3m", "property": "band gap", "method": {"name": "HSE06, without phonons or spin–orbit coupling", "program": "our DFT code", "known_error": "In our one test on a magnet of a 4d or 5d metal HSE06's gap was about 2 eV wider than the measured one, and in 44 magnetic insulators of 3d metals it missed by 0.7 eV on average."}, "notes": ["Whether the gap is direct is judged in the zone of the magnetic cell, which is twice as large as the crystal's primitive cell and folds its bands.", "Excitations within a partly filled d shell can absorb light far below this gap.", "Spin–orbit coupling, which is left out, may change this gap.", "The remaining notes are on the crystal's structure and ground state.", "Nearly all the compounds of Ra from which the hull is built are copies of like elements' compounds, so a missing competing phase is likelier than usual.", "r²SCAN can choose the wrong magnetic order, or give one to a crystal that really has none."], "structure": {"cell": {"a": 5.373, "c": 15.354}, "sites": [["Ra", "3a", 0, 0, 0], ["Tc", "3b", 0, 0, 0.5], ["F", "18h", 0.1681, 0.8319, 0.2431]], "relaxed_in": "r²SCAN", "starting_structure": "a guess, made by putting other elements into another crystal's structure, with its cell estimated from like compounds, by learned potentials and a fit to DFT's volumes"}, "values": {"band_gap_eV": 4.3, "gap_type": "indirect", "least_direct_gap_eV": 4.33, "band_gap_with_spin_orbit_eV": null}, "ground_state": {"method": "r²SCAN", "program": "our DFT code", "energy_above_hull_meV_per_atom": 0, "band_gap_eV": 2.68, "band_gap_with_spin_orbit_eV": 2.64, "magnetic_order": "antiferromagnetic"}, "repeats": [{"of": "relaxation and ground state", "report": ["Where the record gives no value, any figure that this repeat has for it isn't a value either.", "VASP relaxed RaTcF₆ again in r²SCAN, from our DFT code's structure but with its own starting spins, with VASP's own PAW files and energies of the elements. Our DFT code's values are in brackets.", "It has space group R-3m, with a = 5.375 Å (5.373 Å), c = 15.345 Å (15.354 Å).", "Formation energy: −3.134 eV per atom (−3.122).", "Volume: 16.00 Å³ per atom (15.99).", "Gap in HSE06: 4.21 eV (4.30).", "Gap in r²SCAN: 2.60 eV (2.68).", "Net moment: 3.00 μB per formula unit (0.00).", "Largest site moment: 1.72 μB (1.71).", "Magnetism: undecided, since the lowest states are too close to rank with confidence. One has opposed spins and no net moment, and the results here are for another, which is ferromagnetic, with a net moment of 3.00 μB per formula unit (μ₀M = 0.273 T). The moments within atomic spheres, whose radii are about 0.4 of each atom's shortest bond and so grow with it, are Tc 1.72, F 0.07 μB.", "No state is clearly lower than this one, of those found from five collinear starts. On the structure relaxed from parallel spins, rougher runs with fewer k-points give the states these energies in meV per Tc, by the share of Tc–Tc pairs that are opposed: none at 5.37 Å and all at 5.98 Å, −3.1; parallel, 0; 2/3 at 5.37 Å and 1/3 at 5.98 Å, +1.1; 2/3 at 5.37 Å and 2/3 at 5.98 Å, +2.4. With the full k-points, and relaxed only where that promised a gain, the best other state lies 1.0 meV per Tc lower. That is within these runs' error, and here parallel spins are shown. The gap depends on the order: in r²SCAN and on the same k-points, the other state, with opposed spins and no net moment, has a gap that is 0.07 eV wider. The list leaves out the state without moments, which lies at +2050."], "run_times": {"this_calculation": ["The learned potential PET-OMat, finite-difference Hessian to precondition DFT's relaxation (8 atoms): 10 s on 4 vCPUs (AMD EPYC)."]}}], "notes_on_the_results": {"notes": ["HSE06 with spin–orbit coupling isn't set up here for magnets. The change that the coupling makes in r²SCAN would leave a gap of 4.26 eV, but what it does to this partly filled shell there needn't hold in HSE06."]}, "run_times": {"this_property": ["Our DFT code, HSE06 single point with band energies (16 atoms, 30 k-points, bands at 6 k-points, spin-polarised): 24 s on 32 vCPUs (AMD EPYC)."]}}